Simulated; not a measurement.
{"formula": "RaMoF5", "space_group": "P2_12_12_1", "property": "relaxed structure and formation energy", "method": {"name": "r²SCAN+U (U = 2.7 eV on Mo)", "program": "dft", "known_error": "On oxides and halides with a U in our tests, it missed measured formation enthalpies by 0.03 eV per atom and volumes by 1% on average."}, "notes": ["A learned potential took the relaxation's first steps, and DFT finished it. No distortion of lower symmetry was looked for, except any that an order of spins or orbitals brings, so the crystal may be unstable against one.", "The values with spin–orbit coupling rest on a further run, with no atom moved and the spins started along c. All the others leave it out.", "The hull is built from a list of measured and predicted phases of these elements, in the same method. Most of those were relaxed by a learned potential and then loosely by DFT, which in a few left the potential's cell as it was.", "The energies of the metals with a U, and of O₂, F₂ and Cl₂, each have a shift that is fitted to measured formation enthalpies.", "In our tests on fluorides of Cr and Co, the method favoured the metal's higher valence by about 0.2 eV per metal atom, which bears on the energy above the hull.", "A label such as F1 counts that element's sites, in the structure's order.", "The formation energy is relative to bcc Ra, Mo's fitted energy and F₂'s fitted energy.", "Nearly all the compounds of Ra from which the hull is built are copies of like elements' compounds, so a missing competing phase is likelier than usual.", "Radium has no stable isotope, so this crystal is radioactive.", "The gap in r²SCAN+U may be too narrow, but a U on Mo or W can also open a gap in a crystal that is really a metal.", "r²SCAN+U can choose the wrong magnetic order, or give one to a crystal that really has none."], "caution": "Some of these results are doubtful; see the notes after them.", "values": {"formation_energy_eV_per_atom": -3.403, "energy_above_hull_meV_per_atom": 0, "band_gap_eV": 4.62, "gap_is_direct": false, "least_direct_gap_eV": 4.65, "density_g_per_cm3": 6.25, "volume_Å3_per_atom": 15.83, "magnetic_order": "antiferromagnetic", "kind_of_order_is_decided_in_this_method": false, "net_moment_μB_per_formula_unit": 0.0, "formation_energy_with_spin_orbit_eV_per_atom": -3.4, "band_gap_with_spin_orbit_eV": 4.58, "dimensions_of_bonding": 3, "is_polar": false, "nearest_neighbours_Å": {"Mo–F": 2.03, "Ra–F": 2.77}, "neighbours": {"Ra": "12 F at 2.77 to 3.22 Å [RaF₁₂ cuboctahedron; 1 more F at 3.82 Å]", "Mo": "6 F at 2.03 to 2.10 Å [MoF₆ octahedron, angles 82 to 101°]", "F1": "2 Mo at 2.09 and 2.10 Å (128° apart) and 1 Ra at 3.08 Å", "F2": "1 Mo at 2.04 Å and 2 Ra at 2.79 and 2.90 Å", "F3, F4 and F5": "1 Mo at 2.03 to 2.07 Å and 3 Ra at 2.77 to 3.22 Å"}, "shortest_distances_of_other_pairs_Å": {"Ra–Mo": 3.7, "Mo–Mo": 3.77}, "lowest_mixture_of_other_formulas": [{"formula": "MoF3", "space_group": "R-3c", "share_of_atoms": 0.571, "formation_energy_eV_per_atom": -2.795, "structure_is_from": "the Materials Project"}, {"formula": "RaF2", "space_group": "Fm-3m", "share_of_atoms": 0.429, "formation_energy_eV_per_atom": -4.086}], "energy_above_that_mixture_meV_per_atom": -55}, "structure": {"cell": {"a": 5.031, "b": 5.965, "c": 14.767}, "sites": [["Ra", "4a", 0.2316, 0.1612, 0.1586], ["Mo", "4a", 0.1752, 0.1456, 0.415], ["F", "4a", 0.0049, 0.3883, 0.4987], ["F", "4a", 0.0208, 0.8923, 0.4909], ["F", "4a", 0.1494, 0.6583, 0.1662], ["F", "4a", 0.1937, 0.0903, 0.8251], ["F", "4a", 0.1974, 0.599, 0.831]], "relaxed_in": "r²SCAN+U (U = 2.7 eV on Mo)", "before_relaxation": {"source": "a guess, made by putting other elements into another crystal's structure, with its cell estimated from like compounds, by learned potentials and a fit to DFT's volumes", "space_group": "P2_12_12_1", "cell": {"a": 5.233, "b": 5.744, "c": 14.409}, "sites": [["Ra", "4a", 0.2178, 0.1188, 0.1583], ["Mo", "4a", 0.1971, 0.1173, 0.416], ["F", "4a", 0.0034, 0.3209, 0.5044], ["F", "4a", 0.0502, 0.8412, 0.487], ["F", "4a", 0.1204, 0.6045, 0.1696], ["F", "4a", 0.1606, 0.1196, 0.8222], ["F", "4a", 0.1808, 0.6189, 0.8309]]}}, "notes_on_the_results": {"notes": ["The crystal's relaxation moved far from the starting structure.", "Through its 12 F, Ra shares faces with 2 Ra and 3 Mo, edges with 4 Ra and 1 Mo, and corners with 4 Ra and 2 Mo. Through its 6 F, Mo shares faces with 3 Ra, an edge with 1 Ra, and corners with 2 Ra and 2 Mo (Mo–F–Mo 128°).", "Another structure of this formula, one built by analogy in space group C2/m, lies 31 meV per atom above the crystal.", "The magnetic order is undecided, since the lowest states are too close to rank with confidence.", "The gap depends on the order: in r²SCAN+U and on the same k-points, another state, with a net moment of 3.0 μB per formula unit, has a gap that is 0.10 eV narrower.", "Occupations of the d shells' natural orbitals, out of 1 for each spin, with U = 2.7 eV on Mo: Mo, majority 0.99 × 2, 0.98, 0.24, 0.23 and minority 0.21, 0.20, 0.10 × 2, 0.09.", "The band gap is indirect, from the zone-boundary point k = (0, 0.5, 0.5) to the zone-boundary point k = (0.5, 0, 0). The least direct gap lies at Γ. Here k is in the reciprocal axes of the conventional cell."]}, "run_times": {"relaxation_and_ground_state": ["The learned potential PET-MAD, first guess at the structure, which DFT may not use (28 atoms): 10 s on 4 vCPUs (Intel Xeon).", "r²SCAN+U single point, 5 runs (28 atoms): from 38 s (24 k-points, light settings) to 68 s (24 k-points, spin-polarised) on 4 vCPUs (AMD EPYC), summing to 4.5 min.", "r²SCAN+U single point, 14 runs (spin-polarised): from 15 s (28 atoms, 24 k-points, light settings) to 1.8 min (28 atoms, 100 k-points) on 16 vCPUs, summing to 10 min.", "r²SCAN+U relaxation (28 atoms, 24 k-points, spin-polarised, 11 steps): 6.0 min on 16 vCPUs (Intel Xeon).", "r²SCAN+U single point with band energies, 3 runs (28 atoms, spin-polarised): from 50 s (18 k-points, bands at 15 k-points) to 4.2 min (100 k-points, bands at 57 k-points) on 16 vCPUs, summing to 7.5 min.", "r²SCAN+U+SOC single point with band energies (28 atoms, 18 k-points, bands at 15 k-points): 3.9 min on 16 vCPUs (AMD EPYC).", "Together these used 7.7 vCPU-hours."]}}